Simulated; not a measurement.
{"series": "Core levels after adsorption of N2H4 on amorphous SiO₂", "what_changes": "how the surface is ended", "about": "These values are gathered from the members' own records, and the series may have further members that aren't given here. A pair of members is compared in the methods that have both. The methods disagree on it if two put it in opposite orders, each by more than any stated margin, and it's otherwise too close to tell if one is within that margin. Signs are counted likewise. A percentage is null where the mean size is within the margin. Agreement between methods doesn't show that they're right.", "quantities": [{"quantity": "N 1s binding energy from the clean face's vacuum level, in eV", "methods_and_checks": ["Plane-wave PAW DFT in VASP 6.6.1, as the difference of total energies with and without a core hole, corrected on a surface for the hole's periodic images. Each functional takes the same structure, which r²SCAN+rVV10 in our DFT code relaxed, mostly from a learned potential's proposal. Each element's binding energies are tied to one measured line, so the functionals' agreement on their size shows little, and it's their changes between members that test them. The runs have a frozen core, and on our test molecules r²SCAN's 2p shifts of Al, Si, P and S were on average 6 to 7% larger than all-electron PySCF's, by up to 0.6 eV, and some metals' were off by as large a share or more. A small shift whose initial- and final-state parts nearly cancel can be off by a larger one. A member with unlike atoms of an element gives the sort that its note names. Unless the quantity names an element, that atom can be of another element from one member to the next, as the one that binds comes first. Outside metals each face has its own zero, its vacuum level, so a change of binding energy between faces includes that of their potentials, and spectra wouldn't show it as it stands. Members can differ in their site and coverage, and their own records have the known errors."], "members": [{"member": "amorphous SiO₂ with 4.1 OH per nm²", "note": "1s of N in N2H4 (which has no bond to the surface), bonded to 2 H and N; its sort is unchecked against measurements", "r²SCAN": 407.03, "HSE06": 407.06, "PBEsol": 407.03}, {"member": "dried amorphous SiO₂, with strained, exposed Si and 1.4 free OH per nm²", "note": "1s of N in N2H4, bonded to 2 H and N, and to Si of the surface; its sort is unchecked against measurements", "r²SCAN": 408.45, "HSE06": 408.53, "PBEsol": 408.42}], "agreement": {"margin": 0.1, "all methods": {"on_each_member's_sign": {"agree": 2, "disagree": 0}, "on_each_pair's_order": {"agree": 1, "disagree": 0}}, "HSE06 against r²SCAN": {"on_each_member's_sign": {"agree": 2, "disagree": 0}, "on_each_pair's_order": {"agree": 1, "disagree": 0}, "mean_difference": 0.055, "mean_absolute_difference_as_percent_of_the_mean_size": 0.0, "mean_absolute_difference_in_changes_between_members_as_percent_of_their_mean_size": 3.5}, "PBEsol against r²SCAN": {"on_each_member's_sign": {"agree": 2, "disagree": 0}, "on_each_pair's_order": {"agree": 1, "disagree": 0}, "mean_difference": -0.015, "mean_absolute_difference_as_percent_of_the_mean_size": 0.0, "mean_absolute_difference_in_changes_between_members_as_percent_of_their_mean_size": 2.1}}}, {"quantity": "shift from free N2H4's N bonded to 2 H and N, in eV", "methods_and_checks": ["Plane-wave PAW DFT in VASP 6.6.1, as the difference of total energies with and without a core hole, corrected on a surface for the hole's periodic images. Each functional takes the same structure, which r²SCAN+rVV10 in our DFT code relaxed, mostly from a learned potential's proposal. Each element's binding energies are tied to one measured line, so the functionals' agreement on their size shows little, and it's their changes between members that test them. The runs have a frozen core, and on our test molecules r²SCAN's 2p shifts of Al, Si, P and S were on average 6 to 7% larger than all-electron PySCF's, by up to 0.6 eV, and some metals' were off by as large a share or more. A small shift whose initial- and final-state parts nearly cancel can be off by a larger one. A member with unlike atoms of an element gives the sort that its note names. Unless the quantity names an element, that atom can be of another element from one member to the next, as the one that binds comes first. Outside metals each face has its own zero, its vacuum level, so a change of binding energy between faces includes that of their potentials, and spectra wouldn't show it as it stands. Members can differ in their site and coverage, and their own records have the known errors."], "members": [{"member": "amorphous SiO₂ with 4.1 OH per nm²", "note": "1s of N in N2H4 (which has no bond to the surface), bonded to 2 H and N; counted from free N2H4's N bonded to 2 H and N; its sort is unchecked against measurements", "r²SCAN": 1.07, "HSE06": 1.07, "PBEsol": 1.03}, {"member": "dried amorphous SiO₂, with strained, exposed Si and 1.4 free OH per nm²", "note": "1s of N in N2H4, bonded to 2 H and N, and to Si of the surface; counted from free N2H4's N bonded to 2 H and N; its sort is unchecked against measurements", "r²SCAN": 2.49, "HSE06": 2.54, "PBEsol": 2.41}], "agreement": {"margin": 0.1, "all methods": {"on_each_member's_sign": {"agree": 2, "disagree": 0}, "on_each_pair's_order": {"agree": 1, "disagree": 0}}, "HSE06 against r²SCAN": {"on_each_member's_sign": {"agree": 2, "disagree": 0}, "on_each_pair's_order": {"agree": 1, "disagree": 0}, "mean_difference": 0.025, "mean_absolute_difference_as_percent_of_the_mean_size": 1.4, "mean_absolute_difference_in_changes_between_members_as_percent_of_their_mean_size": 3.5}, "PBEsol against r²SCAN": {"on_each_member's_sign": {"agree": 2, "disagree": 0}, "on_each_pair's_order": {"agree": 1, "disagree": 0}, "mean_difference": -0.06, "mean_absolute_difference_as_percent_of_the_mean_size": 3.4, "mean_absolute_difference_in_changes_between_members_as_percent_of_their_mean_size": 2.8}}}]}